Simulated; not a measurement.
{"material": "amorphous SiO₂/largely crystalline HfO₂ with an oxide layer of 75% C and 25% La", "family": "dipole layers between amorphous silica and largely crystalline hafnia", "design": {"dopant": "La", "codopant": "C", "share": 75}, "added_cations_1e14_per_cm2": {"C": 5.44, "La": 1.81}, "method": "Learned potentials made this structure. NEP89 quenched the two films, and PET-MAD relaxed them, and then, with every mass set to 25 u, melted the middle of the stack at 5000 K, held it at 3200 K for 4.5 ps, cooled it to 1400 K in 9 ps and then to 100 K, and relaxed it. r²SCAN at 500 eV (PAW, Γ point, dipole correction) then relaxed it for up to 12 steps, towards 0.12 eV/Å. Atoms tagged 0 stayed where the potentials put them, and those tagged 2 moved as one body. The undoped stacks' and crystalline oxides' values were calculated beforehand in the DFT code, with the same PAW files. A threshold shift is the vacuum step of a blank, which is the same stack with a layer of HfO₂, less this stack's. In trials with C alone, no chain of bonds joined the silica to the hafnia in 12 of 16 cells. The shift of such a cell is that of two separate faces with the oxide between them, and not of a bonded gate stack. About half of the carbon was free CO₂.", "check_against_measurements": "This method missed its check: for six elements, differences between mean shifts were 0.32 V off, where 0.25 was allowed and predicting no change gives 0.44. That supports a large change's direction, and not its size. The other quantities are unchecked.", "limits": "There is no silicon channel, gate metal or fixed charge, and the layer was put at the interface by hand. The potentials have no explicit long-range electrostatics. PET-MAD's energies favour large dipoles more than r²SCAN's do, so it probably exaggerates differences between layers. The slab's free faces can set its gap. The melt's height is fixed by an assumed volume for each oxide, which the added thickness mostly repeats.", "note": "This is one small glass. Its step scatters from glass to glass by 0.6 to 1.2 V, depending on the layer, so only the mean of many is a prediction. A state's shares are as the DFT code divides it among the atoms, and another division would give other shares.", "zero_of_the_shifts": "The blank only adds HfO₂ to HfO₂, which should shift nothing, yet its vacuum step lies 0.26 ± 0.05 V from that of the stack with no layer, for an unknown cause. So the zero of these shifts is unsure by about that much, and those from the blank were mostly more negative than the measured ones.", "r2SCAN": {"vacuum_step_hafnia_less_silica_eV": -2.2, "slab_gap_eV": 3.829, "highest_filled_state_shares": {"O": 0.95, "Si": 0.0, "Hf": 0.02, "C": 0.03, "La": 0.0}, "lowest_empty_state_shares": {"O": 0.4, "Si": 0.0, "Hf": 0.6, "C": 0.0, "La": 0.0}, "threshold_shift_V": 0.582, "largest_force_left_eV_per_angstrom": 0.312, "dopants": {"C": {"effective_coordination_number": 2.62, "oxygen_bond_angstrom": 1.241, "share_of_its_oxygens_on_Si": 0.06, "share_of_its_oxygens_on_Hf": 0.38}, "La": {"effective_coordination_number": 5.58, "oxygen_bond_angstrom": 2.458, "share_of_its_oxygens_on_Si": 0.31, "share_of_its_oxygens_on_Hf": 0.38}}, "Si_O_Si_bridges": 46, "oxygens_on_one_Si": 4, "O_O_bonds": 0}, "structure_from_the_learned_potentials": {"cell_angstrom": [10.5, 10.5, 30.0], "elements": "O O O O Si O Si O O O O O Si O O Si Si Si O Si Si O O O Si O Si O O Si O O O Si O O O O O Si Si O O Si O O O O O Si Si O O O O O O Si Si O Si O O O Si Si O O Si O O Si O O Hf Hf O O O O O O O O O Hf Hf O Hf O Hf Hf Hf Hf O O Hf O Hf O O O O O O O O Hf Hf O Hf Hf Hf O O O Hf O O O O O O Hf O Hf O O O O O O Hf Hf O O O Hf O O O O Hf Hf O O C O C O O La O C O O O C C La O O O O O C O", "tags": "10110000110111101011100100001110110111110001000101110100000011100101001011211212112221121211122221221211121222221122222121121111121221211112221211111111111111111111111", "positions_angstrom": [[5.088, 6.997, 12.61], [8.443, 6.073, 7.748], [3.827, 9.02, 13.944], [5.504, 9.735, 11.975], [9.724, 2.888, 8.229], [2.887, 0.908, 7.934], [4.263, 3.494, 6.901], [10.034, 6.24, 5.738], [0.805, 9.356, 9.959], [2.0, 10.431, 11.89], [4.219, 4.968, 6.235], [10.004, 6.53, 10.215], [3.52, 1.776, 9.223], [4.669, 6.124, 10.279], [2.126, 4.632, 14.444], [7.697, 0.242, 5.759], [1.43, 1.47, 11.581], [8.454, 5.959, 6.115], [7.398, 1.033, 11.231], [2.103, 4.242, 12.84], [4.799, 5.607, 11.784], [3.634, 6.554, 8.096], [2.22, 6.694, 5.932], [8.127, 5.671, 12.955], [1.938, 1.7, 6.847], [7.77, 4.581, 5.524], [6.352, 8.117, 6.018], [4.83, 7.526, 5.874], [7.795, 5.296, 10.18], [6.028, 0.221, 10.773], [6.049, 4.603, 12.013], [3.028, 2.708, 6.145], [8.91, 8.826, 8.943], [9.053, 5.622, 9.212], [8.655, 2.882, 7.042], [9.054, 1.988, 9.399], [6.178, 8.444, 14.359], [3.494, 4.763, 12.211], [10.282, 1.401, 11.536], [8.79, 1.903, 11.001], [7.491, 9.409, 8.402], [9.236, 10.458, 5.315], [0.541, 7.594, 7.833], [1.885, 9.004, 11.102], [6.641, 9.567, 5.286], [3.904, 3.24, 8.494], [10.012, 4.357, 8.864], [6.53, 9.734, 9.623], [6.643, 8.289, 7.601], [3.381, 6.852, 9.644], [7.689, 4.754, 11.728], [3.198, 8.379, 10.294], [7.672, 0.173, 7.393], [2.032, 6.066, 10.037], [0.144, 10.117, 7.6], [0.609, 8.67, 5.432], [5.844, 3.1, 6.73], [0.024, 8.908, 8.681], [0.727, 7.261, 6.232], [7.322, 1.73, 5.207], [0.855, 6.333, 11.113], [2.25, 1.943, 10.244], [0.878, 5.084, 12.151], [1.306, 0.767, 5.675], [0.179, 10.134, 5.97], [5.142, 8.589, 13.102], [0.671, 2.4, 7.648], [1.226, 7.735, 11.904], [3.73, 6.478, 6.499], [7.495, 7.1, 5.473], [4.799, 1.132, 10.079], [7.357, 3.101, 6.113], [8.339, 8.225, 17.55], [2.701, 0.459, 19.604], [7.448, 7.143, 24.365], [1.107, 3.805, 20.615], [9.862, 3.213, 14.686], [8.596, 1.894, 24.793], [2.138, 5.632, 20.177], [8.922, 3.645, 22.98], [7.504, 8.838, 20.69], [10.239, 8.927, 21.135], [3.346, 5.39, 24.791], [0.948, 3.641, 22.787], [0.909, 8.893, 24.746], [1.071, 0.02, 20.628], [8.987, 1.992, 19.399], [8.597, 8.892, 24.793], [6.341, 3.541, 20.705], [6.196, 3.646, 22.78], [3.828, 9.122, 19.179], [4.087, 1.877, 19.088], [9.161, 5.407, 19.091], [7.448, 3.644, 24.367], [3.352, 8.897, 24.79], [6.155, 8.895, 24.734], [4.788, 8.896, 23.26], [10.215, 5.402, 21.12], [10.039, 8.894, 23.271], [3.351, 1.894, 24.789], [4.979, 9.0, 21.117], [3.667, 3.644, 22.972], [10.318, 0.116, 19.113], [8.268, 2.598, 17.506], [5.201, 0.132, 19.037], [3.672, 7.144, 22.98], [10.437, 3.656, 19.06], [4.787, 1.896, 23.26], [7.451, 0.142, 24.366], [0.907, 1.895, 24.748], [10.039, 1.895, 23.272], [2.201, 3.642, 24.37], [6.478, 0.131, 20.625], [4.232, 2.854, 15.06], [8.92, 7.147, 22.975], [6.151, 5.394, 24.737], [2.201, 7.144, 24.371], [6.198, 7.142, 22.778], [0.95, 7.146, 22.786], [5.29, 5.34, 21.121], [3.671, 0.146, 22.973], [6.71, 6.989, 16.69], [5.041, 1.871, 21.071], [2.206, 0.143, 24.372], [2.742, 3.192, 19.741], [6.11, 7.207, 20.656], [3.567, 8.906, 17.235], [0.059, 1.898, 21.041], [2.179, 8.652, 20.301], [0.903, 5.398, 24.738], [5.366, 3.501, 18.967], [8.593, 5.396, 24.79], [4.785, 5.393, 23.262], [0.949, 7.128, 20.68], [6.155, 1.896, 24.733], [7.884, 0.244, 19.086], [8.095, 3.875, 19.874], [4.754, 9.367, 15.726], [7.588, 6.436, 19.66], [8.924, 0.144, 22.98], [0.95, 0.143, 22.791], [6.199, 0.143, 22.78], [8.977, 9.027, 19.318], [10.035, 5.397, 23.266], [3.788, 2.14, 17.129], [2.671, 5.148, 16.507], [7.148, 8.124, 17.048], [10.233, 7.218, 19.104], [10.247, 8.86, 14.895], [7.132, 3.796, 15.999], [0.748, 1.983, 16.08], [3.793, 5.218, 18.554], [4.818, 0.807, 15.689], [4.272, 1.994, 15.904], [0.086, 7.801, 15.227], [7.615, 1.81, 20.955], [1.826, 2.642, 12.672], [7.994, 3.71, 16.897], [0.058, 2.599, 15.38], [6.598, 5.829, 14.638], [8.654, 4.803, 17.236], [9.898, 9.917, 14.571], [6.445, 9.177, 16.94], [4.739, 7.28, 19.177], [4.132, 5.605, 14.9], [3.039, 5.132, 15.298], [8.452, 3.317, 11.706]]}, "structure_after_r2SCAN": {"cell_angstrom": [10.5, 10.5, 30.0], "elements": "O O O O Si O Si O O O O O Si O O Si Si Si O Si Si O O O Si O Si O O Si O O O Si O O O O O Si Si O O Si O O O O O Si Si O O O O O O Si Si O Si O O O Si Si O O Si O O Si O O Hf Hf O O O O O O O O O Hf Hf O Hf O Hf Hf Hf Hf O O Hf O Hf O O O O O O O O Hf Hf O Hf Hf Hf O O O Hf O O O O O O Hf O Hf O O O O O O Hf Hf O O O Hf O O O O Hf Hf O O C O C O O La O C O O O C C La O O O O O C O", "tags": "10110000110111101011100100001110110111110001000101110100000011100101001011211212112221121211122221221211121222221122222121121111121221211112221211111111111111111111111", "positions_angstrom": [[5.06, 6.989, 12.617], [8.443, 6.073, 7.748], [3.943, 9.11, 13.927], [5.507, 9.736, 11.909], [9.724, 2.888, 8.229], [2.887, 0.908, 7.934], [4.263, 3.494, 6.901], [10.034, 6.24, 5.738], [0.801, 9.344, 9.965], [2.029, 10.437, 11.865], [4.219, 4.968, 6.235], [10.018, 6.508, 10.241], [3.52, 1.782, 9.213], [4.671, 6.118, 10.27], [2.236, 4.545, 14.492], [7.697, 0.242, 5.759], [1.456, 1.476, 11.575], [8.454, 5.959, 6.115], [7.415, 1.044, 11.22], [2.149, 4.238, 12.875], [4.818, 5.605, 11.768], [3.634, 6.554, 8.096], [2.22, 6.694, 5.932], [8.151, 5.684, 12.904], [1.938, 1.7, 6.847], [7.77, 4.581, 5.524], [6.352, 8.117, 6.018], [4.83, 7.526, 5.874], [7.795, 5.297, 10.151], [6.04, 0.251, 10.746], [6.076, 4.614, 11.986], [3.028, 2.708, 6.145], [8.908, 8.82, 8.947], [9.066, 5.626, 9.205], [8.655, 2.882, 7.042], [9.075, 1.979, 9.4], [6.309, 8.503, 14.218], [3.543, 4.759, 12.255], [10.31, 1.412, 11.542], [8.816, 1.904, 10.998], [7.491, 9.409, 8.402], [9.236, 10.458, 5.315], [0.541, 7.594, 7.833], [1.893, 9.006, 11.093], [6.641, 9.567, 5.286], [3.904, 3.24, 8.494], [10.012, 4.357, 8.864], [6.531, 9.759, 9.605], [6.643, 8.289, 7.601], [3.381, 6.85, 9.638], [7.712, 4.752, 11.689], [3.199, 8.375, 10.285], [7.672, 0.173, 7.393], [2.045, 6.054, 10.055], [0.144, 10.117, 7.6], [0.609, 8.67, 5.432], [5.844, 3.1, 6.73], [0.024, 8.908, 8.681], [0.727, 7.261, 6.232], [7.322, 1.73, 5.207], [0.873, 6.327, 11.136], [2.257, 1.958, 10.234], [0.932, 5.099, 12.203], [1.306, 0.767, 5.675], [0.179, 10.134, 5.97], [5.196, 8.588, 13.032], [0.671, 2.4, 7.648], [1.251, 7.737, 11.912], [3.73, 6.478, 6.499], [7.495, 7.1, 5.473], [4.805, 1.152, 10.062], [7.357, 3.101, 6.113], [8.655, 8.38, 17.307], [3.24, 0.826, 19.357], [7.998, 7.472, 24.04], [1.663, 4.154, 20.282], [10.344, 2.604, 14.646], [9.145, 2.222, 24.468], [2.648, 5.988, 19.824], [9.472, 3.974, 22.655], [8.004, 9.128, 20.317], [10.725, 9.246, 20.808], [3.895, 5.719, 24.466], [1.498, 3.97, 22.462], [1.458, 9.222, 24.421], [1.58, 0.336, 20.303], [9.549, 2.286, 19.114], [9.147, 9.22, 24.468], [6.884, 3.893, 20.367], [6.746, 3.974, 22.456], [4.333, 9.47, 18.936], [4.626, 2.224, 18.769], [9.687, 5.697, 18.749], [7.998, 3.972, 24.042], [3.901, 9.226, 24.465], [6.705, 9.224, 24.41], [5.337, 9.224, 22.935], [10.747, 5.732, 20.798], [10.589, 9.223, 22.946], [3.9, 2.223, 24.464], [5.51, 9.338, 20.812], [4.217, 3.972, 22.647], [10.852, 0.394, 18.781], [8.963, 2.828, 17.204], [5.723, 0.467, 18.716], [4.221, 7.473, 22.655], [10.986, 3.98, 18.764], [5.337, 2.224, 22.935], [8.001, 0.471, 24.042], [1.456, 2.224, 24.423], [10.588, 2.223, 22.947], [2.75, 3.971, 24.045], [7.012, 0.453, 20.292], [5.27, 3.324, 14.889], [9.47, 7.476, 22.65], [6.7, 5.723, 24.412], [2.75, 7.472, 24.046], [6.747, 7.471, 22.454], [1.499, 7.475, 22.461], [5.78, 5.654, 20.82], [4.22, 0.475, 22.648], [7.04, 7.05, 16.526], [5.582, 2.222, 20.731], [2.755, 0.472, 24.047], [3.289, 3.561, 19.369], [6.612, 7.5, 20.331], [3.894, 9.289, 17.029], [0.6, 2.218, 20.723], [2.682, 8.994, 20.033], [1.453, 5.727, 24.414], [5.9, 3.858, 18.638], [9.143, 5.725, 24.465], [5.334, 5.722, 22.937], [1.44, 7.459, 20.346], [6.704, 2.225, 24.409], [8.412, 0.557, 18.764], [8.646, 4.148, 19.526], [5.07, 9.664, 15.515], [8.084, 6.631, 19.436], [9.473, 0.472, 22.656], [1.499, 0.471, 22.466], [6.748, 0.472, 22.455], [9.47, 9.325, 18.957], [10.584, 5.726, 22.941], [4.451, 2.458, 16.773], [2.466, 5.068, 16.617], [7.456, 8.21, 16.83], [10.72, 7.539, 18.768], [11.484, 8.628, 14.872], [7.812, 3.913, 15.652], [1.364, 1.725, 16.167], [4.284, 5.556, 18.155], [5.261, 1.12, 15.197], [5.018, 2.353, 15.588], [1.282, 7.57, 15.244], [8.14, 2.126, 20.642], [1.901, 2.638, 12.666], [8.649, 3.915, 16.572], [0.603, 2.167, 15.407], [6.63, 5.723, 14.563], [9.218, 5.046, 16.918], [11.161, 9.687, 14.524], [6.711, 9.242, 16.723], [5.217, 7.611, 18.883], [4.062, 5.739, 15.231], [2.957, 5.149, 15.454], [8.479, 3.324, 11.689]]}, "run_times": ["melt and quench of 2 cells with the learned potential PET-MAD, 64 runs (167 atoms): 2,798 to 6,594 s each on 4 vCPUs (AMD EPYC, Intel Xeon).", "r²SCAN relaxation, 121 runs (167 atoms): 194 to 1,022 s each on 16 vCPUs (AMD EPYC, Intel Xeon).", "HSE06 single point, 4 runs (167 atoms): 457 to 934 s each on 16 vCPUs (AMD EPYC, Intel Xeon)."]}